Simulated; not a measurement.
{"material": "amorphous SiO₂/largely crystalline HfO₂ with an oxide layer of 50% P and 50% U", "family": "dipole layers between amorphous silica and largely crystalline hafnia", "design": {"dopant": "U", "codopant": "P", "share": 50}, "added_cations_1e14_per_cm2": {"P": 3.63, "U": 3.63}, "method": "Learned potentials made this structure. NEP89 quenched the two films, and PET-MAD relaxed them, and then, with every mass set to 25 u, melted the middle of the stack at 5000 K, held it at 3200 K for 4.5 ps, cooled it to 1400 K in 9 ps and then to 100 K, and relaxed it. r²SCAN at 500 eV (PAW, Γ point, dipole correction) then relaxed it for up to 12 steps, towards 0.12 eV/Å. Atoms tagged 0 stayed where the potentials put them, and those tagged 2 moved as one body. The undoped stacks' and crystalline oxides' values were calculated beforehand in the DFT code, with the same PAW files. A threshold shift is the vacuum step of a blank, which is the same stack with a layer of HfO₂, less this stack's. In trials with P alone, no chain of bonds joined the silica to the hafnia in 3 of 16 cells. The shift of such a cell is that of two separate faces with the oxide between them, and not of a bonded gate stack.", "check_against_measurements": "This method missed its check: for six elements, differences between mean shifts were 0.32 V off, where 0.25 was allowed and predicting no change gives 0.44. That supports a large change's direction, and not its size. The other quantities are unchecked. No measured shift was compared for P. No measured shift was compared for U.", "limits": "There is no silicon channel, gate metal or fixed charge, and the layer was put at the interface by hand. The potentials have no explicit long-range electrostatics. PET-MAD's energies favour large dipoles more than r²SCAN's do, so it probably exaggerates differences between layers. The slab's free faces can set its gap. The melt's height is fixed by an assumed volume for each oxide, which the added thickness mostly repeats.", "note": "This is one small glass. Its step scatters from glass to glass by 0.6 to 1.2 V, depending on the layer, so only the mean of many is a prediction. A state's shares are as the DFT code divides it among the atoms, and another division would give other shares.", "zero_of_the_shifts": "The blank only adds HfO₂ to HfO₂, which should shift nothing, yet its vacuum step lies 0.26 ± 0.05 V from that of the stack with no layer, for an unknown cause. So the zero of these shifts is unsure by about that much, and those from the blank were mostly more negative than the measured ones.", "threshold_shift_of_all_cells_V": {"mean": -0.467, "standard_error": 0.073, "cells": 119, "mean_from_the_stack_with_no_layer": -0.19}, "r2SCAN": {"vacuum_step_hafnia_less_silica_eV": -1.709, "slab_gap_eV": 1.034, "highest_filled_state_shares": {"O": 0.95, "Si": 0.04, "Hf": 0.0, "P": 0.0, "U": 0.0}, "lowest_empty_state_shares": {"O": 0.12, "Si": 0.0, "Hf": 0.01, "P": 0.0, "U": 0.88}, "threshold_shift_V": 0.019, "largest_force_left_eV_per_angstrom": 0.234, "dopants": {"P": {"effective_coordination_number": 3.89, "oxygen_bond_angstrom": 1.533, "share_of_its_oxygens_on_Si": 0.27, "share_of_its_oxygens_on_Hf": 0.4}, "U": {"effective_coordination_number": 4.75, "oxygen_bond_angstrom": 2.032, "share_of_its_oxygens_on_Si": 0.0, "share_of_its_oxygens_on_Hf": 0.72}}, "Si_O_Si_bridges": 46, "oxygens_on_one_Si": 5, "O_O_bonds": 0}, "structure_from_the_learned_potentials": {"cell_angstrom": [10.5, 10.5, 30.0], "elements": "O O O O O O O O O Si O O Si Si O Si Si Si O O O O O O O Si O O O O O Si O O O O O O O O O O Si Si Si O Si O O O Si O O O Si Si O O Si Si Si O Si O Si Si O O Si O Si Si O Hf O O O O O O O Hf Hf O O O Hf Hf O Hf O O O Hf Hf O Hf O O O Hf O O O O O O Hf O O O O Hf O O Hf O Hf Hf O O O O Hf O Hf O O O O O Hf O Hf Hf O Hf Hf O Hf O Hf O O P O O O P O U O O P U O O O U O O P U O O O O O O O O O O O", "tags": "100100010010101110101101110110001101111000110010000000101110111110110000222121121221112121122211111112121211212221111122122112111222221221222122111111111111111111111111111111", "positions_angstrom": [[2.916, 2.347, 10.403], [7.977, 2.748, 6.786], [0.426, 9.484, 7.368], [1.486, 8.338, 10.519], [2.584, 2.646, 5.658], [4.185, 0.449, 6.12], [9.515, 9.741, 5.182], [1.619, 5.773, 9.799], [2.039, 4.202, 7.685], [7.746, 1.691, 7.982], [5.694, 2.736, 17.496], [6.371, 1.012, 7.525], [2.558, 1.118, 9.429], [0.568, 9.525, 5.742], [6.174, 4.921, 14.044], [5.262, 4.912, 9.577], [1.533, 6.807, 11.039], [9.56, 9.828, 8.156], [6.359, 10.185, 10.087], [1.297, 8.131, 5.245], [8.534, 6.102, 10.095], [3.787, 0.115, 9.672], [8.597, 4.931, 5.545], [8.402, 8.273, 11.66], [7.456, 2.055, 9.552], [4.229, 2.622, 11.46], [0.085, 3.268, 6.157], [8.042, 6.085, 12.75], [5.482, 5.978, 10.787], [8.351, 9.051, 7.401], [9.152, 0.88, 7.986], [5.559, 10.349, 6.778], [3.41, 1.602, 12.719], [0.066, 6.563, 11.763], [2.138, 6.81, 7.42], [1.262, 0.399, 10.091], [9.458, 9.472, 9.706], [5.646, 1.703, 11.605], [7.689, 5.436, 16.781], [9.245, 4.48, 8.129], [2.243, 1.184, 7.811], [7.773, 6.522, 7.496], [8.934, 6.736, 11.544], [4.568, 7.071, 11.54], [9.147, 3.828, 6.62], [1.614, 5.299, 5.362], [4.754, 4.17, 14.102], [8.038, 7.598, 5.159], [1.598, 0.23, 5.409], [6.657, 4.666, 8.755], [1.607, 3.85, 6.166], [4.051, 5.562, 8.678], [10.165, 6.702, 6.525], [6.602, 9.758, 5.638], [6.847, 1.091, 10.732], [1.216, 6.734, 6.085], [4.212, 3.85, 12.65], [4.595, 5.42, 17.546], [4.975, 9.562, 9.582], [2.69, 1.112, 6.242], [6.715, 6.398, 13.636], [2.989, 6.68, 11.837], [9.012, 9.712, 11.257], [4.578, 8.345, 10.553], [1.267, 9.768, 11.235], [8.066, 5.465, 8.676], [4.913, 3.54, 10.242], [8.116, 0.514, 11.593], [8.619, 6.443, 6.123], [5.19, 9.317, 8.01], [2.451, 5.576, 8.433], [8.099, 9.102, 5.789], [5.589, 3.888, 23.024], [4.12, 7.389, 24.411], [2.824, 2.142, 24.786], [4.714, 7.656, 19.629], [5.266, 9.138, 24.837], [2.142, 9.122, 21.007], [1.017, 2.156, 16.415], [8.119, 3.89, 22.834], [4.144, 5.369, 20.509], [6.706, 5.638, 23.314], [1.455, 2.142, 23.311], [0.401, 10.018, 16.886], [6.848, 0.468, 18.583], [4.56, 10.045, 13.528], [1.456, 9.14, 23.309], [6.111, 9.22, 19.243], [0.017, 2.138, 24.838], [5.876, 1.905, 19.525], [6.912, 3.96, 19.164], [2.825, 9.143, 24.784], [2.823, 5.644, 24.785], [4.119, 0.388, 24.414], [0.409, 5.632, 19.081], [6.333, 8.636, 17.192], [2.778, 3.843, 20.761], [9.944, 6.994, 17.848], [4.099, 2.512, 20.16], [2.263, 1.536, 18.519], [2.183, 0.472, 16.78], [2.869, 7.39, 22.826], [4.706, 0.055, 19.92], [5.264, 5.638, 24.836], [9.981, 8.246, 20.412], [8.074, 5.641, 24.79], [9.647, 2.656, 20.414], [8.215, 3.861, 20.774], [0.339, 3.891, 23.024], [6.872, 5.702, 21.159], [0.34, 7.391, 23.024], [0.018, 9.14, 24.837], [9.37, 7.39, 24.416], [3.947, 8.144, 15.663], [1.729, 2.094, 21.165], [5.675, 5.767, 19.324], [0.428, 0.276, 19.633], [2.721, 0.492, 20.255], [4.118, 3.888, 24.414], [8.12, 0.39, 22.832], [2.424, 9.609, 18.322], [8.076, 2.142, 24.791], [8.121, 7.389, 22.832], [8.091, 7.446, 16.977], [1.658, 5.676, 21.17], [6.707, 2.14, 23.316], [1.743, 7.175, 19.115], [8.894, 8.798, 15.628], [7.242, 7.135, 18.975], [2.869, 0.39, 22.828], [5.591, 0.39, 23.024], [9.372, 0.389, 24.415], [0.341, 0.39, 23.02], [1.455, 5.642, 23.31], [2.991, 7.272, 20.677], [5.266, 2.139, 24.841], [6.707, 9.14, 23.314], [0.337, 2.29, 18.904], [5.593, 7.389, 23.023], [9.369, 3.889, 24.418], [8.075, 9.142, 24.789], [8.265, 7.308, 20.784], [2.867, 3.89, 22.83], [0.017, 5.64, 24.839], [3.419, 4.96, 16.652], [6.945, 7.282, 14.982], [2.439, 9.842, 12.36], [9.227, 1.653, 17.704], [0.218, 2.455, 15.068], [2.48, 0.259, 14.698], [0.428, 8.948, 18.799], [3.806, 5.079, 15.127], [6.808, 10.252, 15.036], [3.208, 0.256, 13.351], [8.793, 0.066, 16.424], [9.713, 4.126, 18.159], [6.999, 8.912, 21.018], [6.869, 2.293, 21.179], [5.42, 9.06, 15.254], [1.042, 2.749, 13.898], [1.527, 3.963, 19.192], [4.66, 2.406, 16.452], [8.167, 3.523, 16.954], [7.564, 2.084, 15.9], [5.045, 2.79, 15.006], [3.427, 3.326, 16.801], [9.717, 3.582, 15.464], [5.449, 7.259, 12.939], [4.275, 0.939, 16.518], [8.782, 9.264, 18.113], [9.833, 1.128, 14.934], [9.415, 5.572, 20.449], [10.4, 9.876, 12.07], [2.079, 5.466, 16.972]]}, "structure_after_r2SCAN": {"cell_angstrom": [10.5, 10.5, 30.0], "elements": "O O O O O O O O O Si O O Si Si O Si Si Si O O O O O O O Si O O O O O Si O O O O O O O O O O Si Si Si O Si O O O Si O O O Si Si O O Si Si Si O Si O Si Si O O Si O Si Si O Hf O O O O O O O Hf Hf O O O Hf Hf O Hf O O O Hf Hf O Hf O O O Hf O O O O O O Hf O O O O Hf O O Hf O Hf Hf O O O O Hf O Hf O O O O O Hf O Hf Hf O Hf Hf O Hf O Hf O O P O O O P O U O O P U O O O U O O P U O O O O O O O O O O O", "tags": "100100010010101110101101110110001101111000110010000000101110111110110000222121121221112121122211111112121211212221111122122112111222221221222122111111111111111111111111111111", "positions_angstrom": [[2.835, 2.319, 10.356], [7.977, 2.748, 6.786], [0.426, 9.484, 7.368], [1.415, 8.232, 10.378], [2.584, 2.646, 5.658], [4.185, 0.449, 6.12], [9.515, 9.741, 5.182], [1.622, 5.685, 9.808], [2.039, 4.202, 7.685], [7.746, 1.691, 7.982], [5.827, 2.46, 17.156], [6.371, 1.012, 7.525], [2.541, 1.068, 9.401], [0.568, 9.525, 5.742], [6.167, 4.729, 13.762], [5.241, 4.84, 9.535], [1.521, 6.748, 11.008], [9.56, 9.828, 8.156], [6.365, 10.167, 10.11], [1.297, 8.131, 5.245], [8.567, 6.141, 10.053], [3.795, 0.094, 9.702], [8.597, 4.931, 5.545], [8.427, 8.24, 11.702], [7.484, 2.042, 9.557], [4.215, 2.528, 11.313], [0.085, 3.268, 6.157], [8.066, 5.964, 12.636], [5.423, 5.825, 10.828], [8.351, 9.051, 7.401], [9.152, 0.88, 7.986], [5.559, 10.349, 6.778], [3.485, 1.423, 12.556], [0.082, 6.517, 11.778], [2.138, 6.81, 7.42], [1.239, 0.323, 10.007], [9.432, 9.441, 9.704], [5.698, 1.732, 11.578], [7.837, 5.034, 16.45], [9.245, 4.48, 8.129], [2.243, 1.184, 7.811], [7.773, 6.522, 7.496], [8.968, 6.714, 11.51], [4.552, 7.01, 11.485], [9.147, 3.828, 6.62], [1.614, 5.299, 5.362], [4.762, 3.983, 13.863], [8.038, 7.598, 5.159], [1.598, 0.23, 5.409], [6.657, 4.666, 8.755], [1.607, 3.85, 6.166], [4.051, 5.562, 8.678], [10.165, 6.702, 6.525], [6.602, 9.758, 5.638], [6.889, 1.073, 10.729], [1.216, 6.734, 6.085], [4.08, 3.751, 12.469], [4.642, 5.076, 17.323], [4.99, 9.546, 9.578], [2.69, 1.112, 6.242], [6.715, 6.218, 13.47], [2.972, 6.686, 11.818], [9.028, 9.678, 11.263], [4.634, 8.259, 10.482], [1.252, 9.662, 11.104], [8.066, 5.465, 8.676], [4.878, 3.407, 10.055], [8.146, 0.486, 11.608], [8.619, 6.443, 6.123], [5.19, 9.317, 8.01], [2.451, 5.576, 8.433], [8.099, 9.102, 5.789], [5.894, 3.434, 22.676], [4.425, 6.935, 24.063], [3.129, 1.688, 24.438], [4.955, 7.259, 19.312], [5.571, 8.684, 24.488], [2.37, 8.679, 20.713], [1.173, 1.661, 16.179], [8.424, 3.436, 22.486], [4.397, 4.976, 20.229], [7.011, 5.184, 22.966], [1.76, 1.688, 22.963], [0.605, 9.548, 16.662], [7.008, 0.104, 18.136], [4.625, 9.859, 13.333], [1.762, 8.686, 22.961], [6.349, 8.835, 18.948], [0.323, 1.684, 24.49], [6.115, 1.544, 19.177], [7.172, 3.539, 18.812], [3.13, 8.689, 24.435], [3.128, 5.191, 24.437], [4.425, -0.066, 24.066], [0.653, 5.188, 18.601], [6.518, 8.354, 16.882], [3.009, 3.425, 20.425], [10.114, 6.615, 17.5], [4.365, 2.181, 19.744], [2.549, 1.056, 18.168], [2.443, -0.103, 16.49], [3.175, 6.936, 22.478], [4.973, -0.325, 19.63], [5.57, 5.184, 24.488], [10.207, 7.906, 20.182], [8.379, 5.187, 24.442], [9.942, 2.285, 19.975], [8.505, 3.431, 20.424], [0.644, 3.437, 22.676], [7.143, 5.265, 20.805], [0.646, 6.937, 22.675], [0.323, 8.686, 24.488], [9.676, 6.936, 24.068], [3.848, 8.499, 15.74], [2.029, 1.654, 20.822], [5.896, 5.349, 19.034], [0.646, -0.118, 19.345], [2.978, 0.031, 19.96], [4.424, 3.434, 24.066], [8.425, -0.064, 22.484], [2.642, 9.145, 18.135], [8.381, 1.688, 24.443], [8.426, 6.935, 22.484], [8.218, 7.028, 16.684], [1.933, 5.231, 20.841], [7.012, 1.686, 22.968], [1.912, 6.761, 18.824], [9.053, 8.441, 15.382], [7.43, 6.73, 18.636], [3.174, -0.063, 22.48], [5.897, -0.064, 22.676], [9.677, -0.065, 24.067], [0.646, -0.064, 22.672], [1.76, 5.188, 22.962], [3.227, 6.83, 20.354], [5.571, 1.685, 24.493], [7.013, 8.686, 22.966], [0.638, 1.836, 18.473], [5.899, 6.935, 22.675], [9.675, 3.436, 24.07], [8.38, 8.689, 24.441], [8.521, 6.868, 20.44], [3.172, 3.436, 22.482], [0.322, 5.186, 24.491], [3.483, 4.615, 16.435], [6.967, 6.984, 14.871], [2.526, 9.66, 12.116], [9.362, 1.229, 17.416], [0.371, 1.948, 14.823], [2.491, 0.008, 14.429], [0.627, 8.536, 18.545], [3.833, 4.86, 14.929], [7.019, 9.829, 14.605], [3.262, 0.065, 13.123], [8.875, -0.349, 16.227], [9.945, 3.713, 17.694], [7.269, 8.482, 20.683], [7.161, 1.861, 20.807], [5.507, 8.9, 15.039], [1.164, 2.271, 13.645], [1.76, 3.513, 18.84], [4.784, 2.13, 16.125], [8.322, 3.113, 16.63], [7.687, 1.658, 15.619], [5.147, 2.591, 14.702], [3.514, 2.99, 16.502], [9.856, 3.088, 15.166], [5.45, 7.177, 12.9], [4.471, 0.644, 16.125], [8.897, 8.843, 17.897], [9.972, 0.628, 14.724], [9.665, 5.165, 20.003], [10.449, 9.805, 12.033], [2.118, 5.081, 16.75]]}, "run_times": ["melt and quench of 2 cells with the learned potential PET-MAD, 64 runs (174 atoms): 2,369 to 5,615 s each on 4 vCPUs (AMD EPYC, Intel Xeon).", "r²SCAN relaxation, 128 runs (174 atoms): 483 to 8,116 s each on 16 vCPUs (AMD EPYC, Intel Xeon).", "HSE06 single point, 4 runs (174 atoms): 619 to 844 s each on 16 vCPUs (AMD EPYC)."]}